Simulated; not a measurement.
{"formula": "Sr2PAt", "space_group": "R-3m", "property": "spin–orbit splittings at the band edges", "method": {"name": "r²SCAN with spin–orbit coupling", "program": "dft", "known_error": "In our tests on 11 semiconductors with no atom heavier than tellurium, r²SCAN's split-off energies were typically 5% under the measured ones (in Carrier and Wei, arXiv:cond-mat/0403409), while its gaps are usually too narrow, and its spin splittings have had only one test against measurement (Sakano et al., arXiv:1205.3005)."}, "notes": ["The bands, and so the gap, were made self-consistent with spin–orbit coupling, with no atom moved.", "The crystal has an inversion, which with time reversal keeps every level twofold, so no band's spins are split.", "Coordinates of k are in the reciprocal axes of the conventional cell.", "The remaining notes are on the crystal's structure and ground state.", "Nearly all the compounds of At from which the hull is built are copies of like elements' compounds, so a missing competing phase is likelier than usual.", "Spin–orbit coupling, left out unless a result names it, is strong in At. In our r²SCAN tests it raised four astatides' formation energies by 0.2 eV per At atom, lowered KAtF₄'s by as much, and narrowed the astatides' gaps by up to 0.9 eV.", "The gap in r²SCAN+rVV10 is typically 20 to 30% too narrow, by our tests.", "With spin–orbit coupling a gap in r²SCAN+rVV10 is usually too narrow, so it needn't be nearer the real one than the gap without."], "structure": {"cell": {"a": 4.533, "c": 23.808}, "sites": [["Sr", "6c", 0, 0, 0.2699], ["P", "3a", 0, 0, 0], ["At", "3b", 0, 0, 0.5]], "relaxed_in": "r²SCAN+rVV10", "starting_structure": "a guess, made by putting other elements into another crystal's structure, with its cell estimated from like compounds, by learned potentials and a fit to DFT's volumes"}, "values": {"r²SCAN_gap_without_the_coupling_eV": 1.97, "r²SCAN_gap_with_the_coupling_eV": 1.87, "valence_top_at": "Γ", "conduction_bottom_at": "zone-boundary point k = (0, 0.5, 1)", "valence_spin_splitting_meV": 0, "valence_spin_splitting_coefficient_α_eV_Å": 0, "conduction_spin_splitting_meV": 0, "conduction_spin_splitting_coefficient_α_eV_Å": 0}, "ground_state": {"method": "r²SCAN+rVV10", "program": "dft", "energy_above_hull_meV_per_atom": 0, "magnetic_order": "none"}, "notes_on_the_results": {"notes": ["Without the coupling, neither edge is a threefold level that lies clear of the other bands, so no split-off energy is given."]}, "run_times": {"this_property": ["r²SCAN single point, 2 runs (4 atoms): 6 s (64 k-points) and 9 s (256 k-points) on 4 vCPUs (Intel Xeon).", "r²SCAN single point with band energies, 2 runs (4 atoms, 64 k-points): 7 s (bands at 8 k-points) and 11 s (bands at 50 k-points) on 4 vCPUs (Intel Xeon).", "r²SCAN+SOC single point with band energies (4 atoms, 64 k-points, with a search for the band edges over many further k-points): 38 s on 16 vCPUs (Intel Xeon).", "Together these used 12 vCPU-minutes."]}}